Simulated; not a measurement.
{"formula": "FeVO4", "space_group": "P-1", "property": "magnetic ground state among collinear orders", "method": {"name": "r²SCAN+U (U = 2.5 eV on Fe and 1 eV on V)", "program": "dft", "known_error": "On oxides and halides with a U in our tests, it told rightly whether a magnet has a net moment or is an antiferromagnet in 158 of 184, missed measured ordered moments by 0.3 μB on average, and gave an order to 10 of 11 that really have none. Its competing phases and elements may have used one too. Put on one zero, their energies agreed within 0.13 meV per atom in nine of ten, but about one magnetic run in fifty ended in another state."}, "notes": ["The moments are spins alone, and a site's is that within a sphere whose radius is about 0.4 of its atom's shortest bond.", "A label such as Fe1 counts that element's sites, in the structure's order.", "In our tests on oxides, the gap in r²SCAN with a U missed measured ones by 0.5 eV on average, and was about as often too wide as too narrow."], "caution": "Some of these results are doubtful; see the notes after them.", "structure": {"cell": {"a": 6.715, "b": 8.074, "c": 9.352, "alpha": 96.8, "beta": 106.44, "gamma": 101.6}, "sites": [["Fe", "2i", 0.0266, 0.1957, 0.4856], ["Fe", "2i", 0.2431, 0.8067, 0.088], ["Fe", "2i", 0.4673, 0.3899, 0.7113], ["V", "2i", 0.0059, 0.4972, 0.7576], ["V", "2i", 0.2004, 0.1014, 0.8419], ["V", "2i", 0.4772, 0.2004, 0.3718], ["O", "2i", 0.0499, 0.3546, 0.3468], ["O", "2i", 0.0557, 0.2006, 0.9269], ["O", "2i", 0.0551, 0.0294, 0.6472], ["O", "2i", 0.1503, 0.3732, 0.6765], ["O", "2i", 0.1602, 0.5958, 0.9296], ["O", "2i", 0.2365, 0.6325, 0.2352], ["O", "2i", 0.2541, 0.9373, 0.9242], ["O", "2i", 0.2669, 0.7976, 0.5393], ["O", "2i", 0.3519, 0.0149, 0.2482], ["O", "2i", 0.3565, 0.2317, 0.5177], ["O", "2i", 0.4516, 0.2378, 0.8587], ["O", "2i", 0.4734, 0.3717, 0.2805]], "relaxed_in": "r²SCAN+U (U = 2.5 eV on Fe and 1 eV on V)", "starting_structure": "a measured one from the Crystallography Open Database"}, "values": {"magnetic_order": "antiferromagnetic", "kind_of_order_is_decided_in_this_method": true, "net_moment_μB_per_formula_unit": 0.0, "site_moments_μB": {"Fe1": [3.95, -3.95], "Fe2": [3.99, -3.99], "Fe3": [3.85, -3.85], "V1": [0.05, -0.05], "O1": [0.08, -0.08], "O2": [0.06, -0.06], "O5": [0.06, -0.06], "O7": [0.07, -0.07], "O8": [0.08, -0.08], "O9": [0.06, -0.06], "O10": [0.04, -0.04], "O11": [0.03, -0.03], "O12": [0.1, -0.1]}, "list_of_orders": [{"order": "the ground state's order (spins opposed in all of the Fe1–Fe3 pairs at 3.07 Å, all of the Fe1–Fe1 pairs at 3.14 Å, all of the Fe3–Fe3 pairs at 4.62 Å, none of the Fe1–Fe2 pairs at 4.83 Å and all of the Fe2–Fe2 pairs at 4.96 Å)", "energy_meV_per_magnetic_atom": -9.4}, {"order": "spins opposed in all of the Fe1–Fe3 pairs at 3.07 Å, all of the Fe1–Fe1 pairs at 3.14 Å, all of the Fe3–Fe3 pairs at 4.62 Å, none of the Fe1–Fe2 pairs at 4.83 Å and none of the Fe2–Fe2 pairs at 4.96 Å", "energy_meV_per_magnetic_atom": -9.2}, {"order": "spins opposed in all of the Fe1–Fe3 pairs at 3.07 Å, none of the Fe1–Fe1 pairs at 3.14 Å, all of the Fe3–Fe3 pairs at 4.62 Å, all of the Fe1–Fe2 pairs at 4.83 Å and none of the Fe2–Fe2 pairs at 4.96 Å", "energy_meV_per_magnetic_atom": -8.9}, {"order": "parallel spins", "energy_meV_per_magnetic_atom": 0}]}, "measured": ["The measured magnetic order of its Fe atoms is antiferromagnetic, in a helical pattern, at 2 K, by neutron diffraction, on a single crystal (Daoud-Aladine et al., arXiv:0812.4429, 2008).", "The measured ordered moment of its Fe atoms is 4.51 μB, the largest of three sites, along the ellipse's major axis, at 2 K, by neutron diffraction (quoted by Colson et al., arXiv:1409.6942, 2014).", "A real order can be non-collinear, or repeat over a longer distance than any of the few arrangements that are calculated.", "An ordered moment that is measured by neutrons includes the orbital part, and in an antiferromagnet is lowered by zero-point fluctuations of the spins, while a calculated one is the spin within a sphere."], "ground_state": {"method": "r²SCAN+U", "program": "dft", "energy_above_hull_meV_per_atom": 0}, "notes_on_the_results": {"notes": ["By their coarse meshes of k-points, the list's energies can be several meV off.", "Spins are opposed in all of the Fe1–Fe3 pairs at 3.08 Å and in all of the Fe2–Fe3 pairs at 3.12 Å. The spins form alternating (010) layers, 1.5 to 3.0 Å apart.", "This is the lowest state found from 45 collinear starts. The list's distances and energies, per Fe, are from rougher runs with fewer k-points, on the structure relaxed from parallel spins. With the two compared states relaxed and with the full k-points, this state lies 10.4 meV per Fe below parallel spins. The list leaves out further states, from −8.8 up."]}}